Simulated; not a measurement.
{"formula": "Ba3BiAs", "space_group": "P2_1/c", "property": "refractive index and optical absorption", "method": {"name": "r²SCAN+rVV10 by independent particles, moved to HSE06's gap, without excitons, local fields, phonons or spin–orbit coupling", "program": "dft", "known_error": "In our tests on 54 crystals with direct gaps over 1.2 eV, it missed the refractive index measured below the gap by 3% on average, while Abbe numbers were about a quarter too high, and absorption near the edge was often only half the measured."}, "notes": ["If p, d or f levels of Bi form a band edge, spin–orbit coupling mixes them, which can brighten a weak or forbidden transition, though not one that parity forbids, and can shrink the spread between polarisations.", "The onsets share the error of HSE06's gap. In our tests on 56 compounds of Tl, Pb or Bi, HSE06 without spin–orbit coupling missed the measured gap by 0.5 eV on average, and was usually too wide."], "caution": "Some of these results are doubtful; see the notes after them.", "values": {"refractive_index_at_long_wavelengths": 3.1, "electronic_permittivity": 9.63, "refractive_index_at_589_nm": 3.44, "refractive_index_at_589_nm_by_polarisation": {"along b": 3.39, "at 31° from a": 3.47, "at 21° from c": 3.47}, "birefringence_at_long_wavelengths": 0.182, "birefringence_at_589_nm": 0.086, "abbe_number": null, "onset_of_direct_absorption_at_1_per_μm_eV": 1.28, "onset_above_band_gap_eV": 0.29, "onset_of_direct_absorption_at_10_per_μm_eV": 1.63, "direct_absorption_at_589_nm_per_μm": 29, "efficiency_of_an_ideal_solar_cell_0.5_μm_thick_by_direct_absorption_percent": 24.9}, "structure": {"cell": {"a": 9.82, "b": 9.118, "c": 9.436, "beta": 100.56}, "sites": [["Ba", "4e", 0.0471, -0.0019, 0.2195], ["Ba", "4e", 0.2622, 0.6112, 0.0801], ["Ba", "4e", 0.3715, 0.2076, 0.9773], ["Bi", "4e", 0.4066, 0.5647, 0.7623], ["As", "4e", 0.0643, 0.2153, 0.5178]], "relaxed_in": "r²SCAN+rVV10", "starting_structure": "a calculated one from the Alexandria database"}, "ground_state": {"method": "r²SCAN+rVV10", "program": "dft", "energy_above_hull_meV_per_atom": 36, "magnetic_order": "none"}, "notes_on_the_results": {"notes": ["Every transition is moved up by 0.20 eV, which makes the least direct gap 1.01 eV, as in HSE06. The band gap in HSE06 is 0.99 eV, and without phonons nothing is absorbed between the two.", "The transition across r²SCAN+rVV10's least direct gap, at Γ, is weak: its Kane energy 2|p|²/m is 0.29 eV, as a mean over polarisations. The first transition at that point whose mean Kane energy is 1 eV or more lies 0.36 eV higher.", "Some polarisation reaches 1 per μm at 1.24 eV, and at 1.35 eV all of them do, a spread of 0.10 eV. The first polarisation lies at 43° from c and the last at 26° from a, 83° apart.", "Up to 8 eV, the mean ε₂, smoothed by 0.1 eV, has a peak of 10 at 2.0 eV.", "Light of 589 nm lies above the direct gap, so the index there is the real part of a complex one, which we haven't tested and which can change fast with the wavelength. The mean index doesn't rise from 656 nm to 486, where it is 3.86 and 3.02, so it has no Abbe number.", "Sunlight (AM1.5G) offers 48.9 mA/cm² above the band gap of 0.99 eV, of which a film 500 nm thick on a mirror, with no reflection at its front, absorbs 39.1. With only the radiative loss of a perfect absorber with that gap, a film's efficiency would be 24.9%.", "Spin–orbit coupling, which is left out, narrows the least direct gap by 0.08 eV, and may move the onsets by as much.", "The remaining notes are on the crystal's structure and ground state.", "The crystal lies 36 meV per atom above another structure of this formula, one from our own calculations in space group Pnma.", "Spin–orbit coupling narrows the gap in r²SCAN+rVV10 little, if at all. In our tests on such compounds of Pb, Bi or Po, that gap was typically 20 to 30% narrower than HSE06's, which may itself be too wide."]}, "run_times": {"this_property": ["HSE06 single point with band energies (20 atoms, 12 k-points, bands at 9 k-points): 37 s on 32 vCPUs (AMD EPYC).", "r²SCAN+rVV10 single point with independent-particle optics (20 atoms, 40 k-points, 317 bands, k·p interpolation between the k-points): 93 s on 16 vCPUs (AMD EPYC).", "r²SCAN+rVV10 single point with independent-particle optics (20 atoms, 40 k-points, 1 k-point for the optics, 96 empty bands): 46 s on 16 vCPUs (AMD EPYC).", "Together these used 57 vCPU-minutes."]}}